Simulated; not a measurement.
{"formula": "AgZn2Te3", "space_group": "Cc", "property": "orbital make-up of the electronic states", "method": {"name": "r²SCAN+rVV10, with Löwdin's projections of the states", "program": "our DFT code", "known_error": "In our tests on 61 crystals, our DFT code and VASP agreed within 0.05 eV on a centre and 1 point on a share nine times in ten, but another choice of orbitals often changes a share by 10 to 60% of itself, and typically moves a centre by 0.1 eV, or by 0.3 for an early metal's d and 0.7 for a metal's p."}, "notes": ["Our DFT code projects the states on free atoms' orbitals, made orthogonal by Löwdin's method, and our own script averages over energy, so counts and shares are approximate.", "A shell's centre is the mean energy of the middle 80% of its filled states, over all its element's atoms, and its marks are the means around their 10% and 90% points. Its count includes its share of the bonds, so a formally empty shell has one too.", "In our tests against measurement (in arXiv:1505.05245 and arXiv:2007.11150), r²SCAN put the d states of Zn and Cd 1.6 to 3.2 eV too high.", "Energies are from the Fermi level, and states are counted down to −12 eV, or −17 for Zn 3d, Te 5s and Te 5p. A shell may have gaps between its marks, so its centre is a mean and needn't be a level. Weight in a distant band can pull a mark far out, and the centre too.", "Densities of states are of both spins, and are converged to about 5%, except beside narrow peaks and in dips. Those at the Fermi level are averaged over about 0.1 eV, so beside a steep edge they take in its tail.", "The rest of the states lies in shells that aren't named, such as most elements' outer s, or in no orbital, as between the atoms. Most metals' empty p shells aren't projected on, so their neighbours' counts and shares take in part of that weight.", "These states are calculated without spin–orbit coupling, which would split Te 5p."], "structure": {"cell": {"a": 7.536, "b": 13.097, "c": 7.398, "beta": 108.9}, "sites": [["Ag", "4a", 0, 0.0826, 0], ["Zn", "4a", 0.0002, 0.2526, 0.5048], ["Zn", "4a", 0.4982, 0.0833, 0.5038], ["Te", "4a", 0.1161, 0.4182, 0.378], ["Te", "4a", 0.1325, 0.0898, 0.3879], ["Te", "4a", 0.1316, 0.2556, 0.8804]], "relaxed_in": "r²SCAN+rVV10", "starting_structure": "a calculated one from the Alexandria database"}, "values": {"filled_shells": {"Ag 4d": {"electrons_per_atom": 9.8, "centre_eV": -3.98, "lower_mark_eV": -4.7, "upper_mark_eV": -2.3}, "Zn 3d": {"electrons_per_atom": 10.0, "centre_eV": -6.81, "lower_mark_eV": -6.9, "upper_mark_eV": -6.6}, "Te 5s": {"electrons_per_atom": 1.9, "centre_eV": -11.05, "lower_mark_eV": -11.5, "upper_mark_eV": -7.7}, "Te 5p": {"electrons_per_atom": 4.9, "centre_eV": -2.3, "lower_mark_eV": -5.0, "upper_mark_eV": -0.5}}, "states_at_the_fermi_level_per_eV_per_atom": 0.44, "mean_states_per_eV_per_atom_in_ranges_from_the_fermi_level": {"−1.5 to 0 eV": 0.71, "−0.3 to 0 eV": 0.55, "0 to 0.3 eV": 0.38, "0 to 1.5 eV": 0.11}, "shares_at_the_fermi_level_percent": {"Te 5p": 82, "Ag 4d": 11, "Zn 3d": 2, "Te 5s": 1, "the rest": 5}, "states_at_the_fermi_level_per_eV_per_atom_of_its_element": {"Ag 4d": 0.28, "Zn 3d": 0.023, "Te 5s": 0.005, "Te 5p": 0.72}}, "ground_state": {"method": "r²SCAN+rVV10", "program": "our DFT code", "energy_above_hull_meV_per_atom": 79, "magnetic_order": "none"}, "notes_on_the_results": {"notes": ["Within 1.5 eV of the Fermi level the density of states, per eV and atom and averaged over about 0.1 eV, is highest (0.85) at the lower end of that range. Within 1.5 eV of the Fermi level it is lowest (0.000) at the upper end of that range."]}, "run_times": {"this_property": ["Our DFT code, r²SCAN+rVV10 single point with density of states (12 atoms, 180 k-points, 1,210-point k-mesh for the density of states): 2.1 min on 16 vCPUs (AMD EPYC)."]}}